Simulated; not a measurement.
{"formula": "Pd2GaAl2", "space_group": "P-3m1", "property": "optical response and colour of a metal", "method": {"name": "r²SCAN", "program": "dft", "known_error": "In our tests on 21 metals, its reflectance near 633 nm missed the measured one by 4 percentage points in the median, but by 19 to 28 in copper, TiN and AuAl₂, and in an earlier test by 38 in VN."}, "notes": ["The spectrum is that of independent particles, without local fields or spin–orbit coupling. The free electrons' damping isn't calculated, but taken as 0.1 eV. The transitions between bands are smeared by 0.1 eV, and their lifetimes, which would smooth peaks and dips, are left out.", "A reflectance is a flat surface's at normal incidence, and the colour is that of its mirror reflection in daylight. They and ε are means over polarisations. The film is free-standing and has that mean ε, and the sunlight is AM1.5G. The sphere is far smaller than the wavelength, and a value for a range is a mean over photon energy. The dip is the lowest clear local minimum from 390 to 750 nm, and its place is only rough.", "The lowest plasmon is taken as the first energy at which ε₁ rises through zero with an ε₂ under 2, or under 5 if that zero is sharp. The strongest peak of energy loss can lie far higher. Over 8 eV ε₁ often grazes zero, so the plasmon can be many eV wide, and another zero could have counted. Its energy hasn't been tested against measurement."], "structure": {"cell": {"a": 4.218, "c": 5.185}, "sites": [["Pd", "2d", "1/3", "2/3", 0.161], ["Ga", "1a", 0, 0, 0], ["Al", "2d", "1/3", "2/3", 0.6456]], "relaxed_in": "r²SCAN", "starting_structure": "a calculated one from the Alexandria database"}, "values": {"unscreened_plasma_energy_of_free_electrons_eV": 6.0, "least_unscreened_plasma_energy_over_polarisations_eV": 4.72, "polarisation_of_plasmon_and_onset": "across c", "lowest_plasmon_eV": 16.47, "interband_onset_eV": null, "reflectance_percent": {"450 nm": 45, "550 nm": 54, "633 nm": 60, "650 nm": 61}, "permittivity_at_633_nm": {"ε1": -4.5, "ε2": 17}, "dip_in_reflectance": {"wavelength_nm": 400, "reflectance_percent": 39}, "interband_ε2": {"0.5 eV": 17, "0.75 eV": 13, "1 eV": 12, "1.25 eV": 11, "1.5 eV": 15, "2 eV": 16, "3 eV": 9.7, "5 eV": 6.3}, "plasmonic_quality_−ε1/ε2_at_633_nm": 0.26, "colour_CIELAB": {"L*": 78, "a*": 2, "b*": 10, "C*": 10}, "sunlight_absorbed_by_an_opaque_piece_percent": 41, "daylight_through_a_10_nm_film_percent": 31, "width_of_hyperbolic_range_eV": 0.0, "absorption_of_a_small_sphere_in_water_um2_per_um3": {"400 to 700 nm": 20, "700 to 1350 nm": 6.7}, "mean_interband_ε2_from_800_to_2500_nm": 13}, "ground_state": {"method": "r²SCAN", "program": "dft", "energy_above_hull_meV_per_atom": 33, "magnetic_order": "none"}, "notes_on_the_results": {"notes": ["The free electrons' plasma energy is 6.00 eV (6.5 across c and 4.7 along c). The plasmon is given for light polarised across c, where the crystal conducts best. That polarisation's ε₁ first rises through zero at 2.93 eV, but with an ε₂ of 8.7 that is too damped to count as a plasmon. The lowest zero that is sharp, or has little loss, is the plasmon at 16.47 eV.", "Up to 8 eV, the mean ε₂ of the transitions between bands has local peaks of 22 at 1.8 eV and 12 at 3.4 eV. For light polarised across c, the ε₂ of the transitions between bands is already over 1 at 0.3 eV, the lowest energy that is looked at, so no onset is given. A clear window, in which it stays under 1 just above the plasmon, is looked for only where the plasmon lies under 5 eV.", "At 633 nm, by axis, ε is −9.0 + 15i across c and 4.5 + 22i along c. Depending on the polarisation, it reflects 64% across c and 53% along c, a contrast of 11 points.", "Between 0.5 and 5 eV, a small sphere of it in water absorbs with its most prominent peak at 2.92 eV, where its cross-section for each volume is 28 μm² per μm³ and ε is −0.08 + 8.7i for the polarisation that absorbs most. By 5 eV that cross-section has risen further, to 69. The sphere's plasmon needs ε₁ near −3.5 and a small ε₂.", "From 1.18 eV to 2.92 eV, ε₁ is negative for one polarisation and positive for another, and that is the widest of several such stretches. But to count as hyperbolic it has to be larger in size than ε₂ in both, and no such range is 0.05 eV wide. Within that stretch it comes nearest at 1.30 eV, where ε is −8.8 + 15i across c and 5.3 + 8.9i along c."]}, "run_times": {"this_property": ["r²SCAN single point with independent-particle optics (5 atoms, 900 k-points, 64 bands, k·p interpolation between the k-points): 48 s on 4 vCPUs (AMD EPYC)."]}}